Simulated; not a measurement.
{"formula": "Co3Rh3Pt2", "space_group": "Pmmm", "property": "electric field gradients and quadrupole couplings", "method": {"name": "r²SCAN", "program": "dft", "known_error": "These runs use the DFT code's usual PAW data, as the ground state did."}, "notes": ["The gradients are for atoms at rest. Vzz is the tensor's principal value of largest size. A coupling is the size of eQVzz/h, for the isotope's tabulated quadrupole moment Q (Stone, IAEA, INDC(NDS)-0833, 2021). A site's number counts its element's sites in the structure's order.", "Spin–orbit coupling is left out, which can move the gradients at and beside Pt. In our tests it moved some heavy elements' by next to nothing, and Bi's in Bi₂Se₃ by over half.", "We haven't compared a gradient at Pt with measurement, so the known error doesn't cover it.", "The gradients are those of the magnetic state, whose order, uneven filling of the orbitals or slight distortion can give a site a gradient or an asymmetry that the structure's symmetry forbids. Where it makes a site's atoms differ, the largest is given. An NQR line leaves out the hyperfine field of that order, which would split it.", "The remaining notes are on the crystal's structure and ground state.", "r²SCAN puts the magnetic metals Cr, Fe and Co too low in energy beside many of their compounds, so one that has been made can seem unstable, most of all where that element is among its competing phases.", "The magnetic orders were compared without spin–orbit coupling, which is strong on Rh, and can change which is lowest.", "r²SCAN can give a metal moments that are too large, or that the real one lacks, and can choose the wrong order."], "caution": "Some of these results are doubtful; see the notes after them.", "structure": {"cell": {"a": 3.755, "b": 3.797, "c": 7.504}, "sites": [["Co", "1a", 0, 0, 0], ["Co", "2r", 0, 0.5, 0.2443], ["Rh", "1c", 0, 0, 0.5], ["Rh", "1f", 0.5, 0.5, 0], ["Rh", "1h", 0.5, 0.5, 0.5], ["Pt", "2s", 0.5, 0, 0.2454]], "relaxed_in": "r²SCAN", "starting_structure": "a calculated one from the Alexandria database"}, "values": {"sites": {"Co1": {"Vzz_1e21_V_per_m2": 3.95, "asymmetry": 0.32, "isotope": "59Co", "quadrupole_coupling_size_MHz": 40.1, "highest_NQR_line_MHz": 8.5}, "Co2": {"Vzz_1e21_V_per_m2": 4.63, "asymmetry": 0.06, "isotope": "59Co", "quadrupole_coupling_size_MHz": 47.1, "highest_NQR_line_MHz": 10.1}, "Rh1": {"Vzz_1e21_V_per_m2": 2.6, "asymmetry": 0.64}, "Rh2": {"Vzz_1e21_V_per_m2": 2.18, "asymmetry": 0.38}, "Rh3": {"Vzz_1e21_V_per_m2": 1.49, "asymmetry": 0.65}, "Pt": {"Vzz_1e21_V_per_m2": -1.93, "asymmetry": 0.45, "Vzz_axis": "along c"}}}, "ground_state": {"method": "r²SCAN", "program": "dft", "energy_above_hull_meV_per_atom": 29, "magnetic_order": "ferromagnetic"}, "notes_on_the_results": {"notes": ["At Pt, a coarser mesh of k-points changes the gradient by 9%.", "By Löwdin's projections in the DFT code, Pt's d orbitals hold 8.99 electrons, and dxy + dx²−y² − (dxz + dyz)/2 − dz² is +0.04, with z along the axis of Vzz. These counts move charge from anions to cations, so they compare only between sites with like neighbours, and to about 0.03 electron. A positive imbalance makes Vzz more positive, but uneven p orbitals, which aren't counted, often outweigh it.", "The gradient at Pt is what is left of large parts that cancel.", "At Co1, Co2, Rh1, Rh2 and Rh3, a coarser mesh of k-points may change the gradient by up to a quarter, or by 0.04 × 10²¹ V/m² where it is small."]}, "run_times": {"this_property": ["r²SCAN single point with electric field gradients (8 atoms, 3,600 k-points, spin-polarised): 2.6 min on 16 vCPUs (Intel Xeon).", "r²SCAN single point with electric field gradients on a coarser k-mesh as a check (8 atoms, 1,764 k-points, spin-polarised): 47 s on 16 vCPUs (Intel Xeon).", "r²SCAN single point (8 atoms, 800 k-points, spin-polarised): 2.1 min on 16 vCPUs (Intel Xeon).", "Together these used 88 vCPU-minutes."]}}